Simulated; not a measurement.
{"formula": "LaNi2", "space_group": "Fd-3m", "property": "surface energy and work function", "of": {"face": "(1 1 1)", "terminations": ["Ni, with La at 0.53 Å beneath it as cut", "La, with 3 Ni at 1.58 Å beneath it as cut"]}, "method": {"name": "r²SCAN on a slab", "program": "dft", "known_error": "In our r²SCAN tests, work functions were 0.2 eV too low on average and up to 0.7 (37 faces of 16 crystals), and five elements' mean surface energies within 21% of measurement; compounds' are untested."}, "notes": ["The slab has no spin, so any moment that Ni would take up at the face is left out.", "The surface stress is rough: in our test on one face of a metal, it went from 0.8 to 1.9 N/m with the mesh and the thickness.", "The cut breaks 38.9 La–Ni (3.03 Å), 13.0 La–La (3.17 Å) and 13.0 Ni–Ni (2.58 Å) bonds per nm², for the two new faces together.", "The slab's two sides differ, so its energy and stress are their means, and any pair of numbers is in the order of the terminations.", "The slab is bare and stoichiometric. A learned potential (PET-OMat) chose its cut and starting positions, from which r²SCAN relaxed it, with its middle held. A reconstruction may have been missed, and no other thickness was tried."], "caution": "Some of these results are doubtful; see the notes after them.", "structure": {"origin_choice": 2, "cell": {"a": 7.311}, "sites": [["La", "8a", 0.125, 0.125, 0.125], ["Ni", "16d", 0.5, 0.5, 0.5]], "relaxed_in": "r²SCAN", "starting_structure": "a calculated one from the Materials Project", "slab": {"atoms": 24, "thickness_A": 16.9, "surface_cell": {"a": 5.17, "b": 5.17, "gamma": 120.0}}}, "values": {"mean_surface_energy_J_per_m2": 1.21, "work_function_eV": [3.25, 2.34], "mean_tensile_surface_stress_averaged_over_directions_N_per_m": 3.9, "outer_atoms_move_out_from_slab_middle_A": [{"Ni": -0.38}, {"La": -0.05}]}, "ground_state": {"method": "r²SCAN", "program": "dft", "energy_above_hull_meV_per_atom": 25, "magnetic_order": "none"}, "notes_on_the_results": {"notes": ["Another cut of this face gives 1.08 J/m², as the mean of its two sides.", "Another cut of this face, which the learned potential puts about as low or lower, wasn't calculated to the end or failed a check."]}, "run_times": {"this_property": ["The learned potential PET-OMat, first guess at the structure, which DFT may not use (6 atoms): 7 s on 4 vCPUs (Intel Xeon).", "The learned potential PET-OMat, screening and relaxations of candidate slabs, 3 runs (at most 112 atoms): from 67 s (1 face) to 3.9 min (7 faces) on 16 vCPUs (Intel Xeon), summing to 7.1 min.", "r²SCAN relaxation in a fixed cell, 6 runs (cell with vacuum): from 28 s (24 atoms, 49 k-points, 5 steps) to 7.7 min (84 atoms, 14 k-points, 7 steps) on 16 vCPUs (AMD EPYC), summing to 23 min.", "r²SCAN single point, 10 runs: from 34 s (24 atoms, 121 k-points, cell with vacuum) to 3.9 min (84 atoms, 33 k-points, cell with vacuum) on 16 vCPUs (AMD EPYC), summing to 19 min.", "r²SCAN single point (6 atoms, 1,936 k-points): 48 s on 4 vCPUs (AMD EPYC).", "Together these used 13 vCPU-hours.", "These runs were for 6 cuts of its faces together."]}}